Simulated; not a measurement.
{"formula": "Co4PdSe8", "space_group": "F-43m", "property": "optical response and colour of a metal", "method": {"name": "r²SCAN", "program": "dft", "known_error": "In our tests on 21 metals, its reflectance near 633 nm missed the measured one by 4 percentage points in the median, but by 19 to 28 in copper, TiN and AuAl₂, and in an earlier test by 38 in VN."}, "notes": ["The spectrum is that of independent particles, without local fields or spin–orbit coupling. The free electrons' damping isn't calculated, but taken as 0.1 eV. The transitions between bands are smeared by 0.1 eV, and their lifetimes, which would smooth peaks and dips, are left out.", "A reflectance is a flat surface's at normal incidence, and the colour is that of its mirror reflection in daylight. They and ε are means over polarisations. The film is free-standing and has that mean ε, and the sunlight is AM1.5G. The sphere is far smaller than the wavelength, and a value for a range is a mean over photon energy.", "The lowest plasmon is taken as the first energy at which ε₁ rises through zero with an ε₂ under 2, or under 5 if that zero is sharp. The strongest peak of energy loss can lie far higher. Over 8 eV ε₁ often grazes zero, so the plasmon can be many eV wide, and another zero could have counted. Its energy hasn't been tested against measurement."], "values": {"unscreened_plasma_energy_of_free_electrons_eV": 2.28, "lowest_plasmon_eV": 20.59, "interband_onset_eV": null, "reflectance_percent": {"450 nm": 44, "550 nm": 46, "633 nm": 43, "650 nm": 43}, "permittivity_at_633_nm": {"ε1": 6.6, "ε2": 14}, "interband_ε2": {"0.5 eV": 44, "0.75 eV": 45, "1 eV": 16, "1.25 eV": 11, "1.5 eV": 12, "2 eV": 15, "3 eV": 10, "5 eV": 4.2}, "colour_CIELAB": {"L*": 73, "a*": -2, "b*": 2, "C*": 3}, "sunlight_absorbed_by_an_opaque_piece_percent": 52, "daylight_through_a_10_nm_film_percent": 29, "absorption_of_a_small_sphere_in_water_um2_per_um3": {"400 to 700 nm": 17, "700 to 1350 nm": 8.9}, "mean_interband_ε2_from_800_to_2500_nm": 24}, "structure": {"cell": {"a": 9.973}, "sites": [["Co", "16e", 0.3785, 0.3785, 0.3785], ["Pd", "4a", 0, 0, 0], ["Se", "16e", 0.1394, 0.1394, 0.1394], ["Se", "16e", 0.6132, 0.6132, 0.6132]], "relaxed_in": "r²SCAN", "starting_structure": "a calculated one from the Alexandria database"}, "ground_state": {"method": "r²SCAN", "program": "dft", "energy_above_hull_meV_per_atom": 32, "magnetic_order": "none"}, "notes_on_the_results": {"notes": ["The mean ε₁ first rises through zero at 1.22 eV, but with an ε₂ of 11 that is too damped to count as a plasmon. The lowest zero that is sharp, or has little loss, is the plasmon at 20.59 eV.", "Up to 8 eV, the mean ε₂ of the transitions between bands has a local peak of 16 at 2.1 eV. It is already over 1 at 0.3 eV, the lowest energy that is looked at, so no onset is given. A clear window, in which it stays under 1 just above the plasmon, is looked for only where the plasmon lies under 5 eV.", "Between 0.5 and 5 eV, a small sphere of it in water absorbs with its most prominent peak at 1.18 eV, where its cross-section for each volume is 11 μm² per μm³ and ε is −2.0 + 11i. By 5 eV that cross-section has risen further, to 91. The sphere's plasmon needs ε₁ near −3.5 and a small ε₂."]}, "run_times": {"this_property": ["r²SCAN single point with independent-particle optics (13 atoms, 6×6×6 k-mesh, 206 bands, k·p interpolation between the k-points): 1.7 min on 4 vCPUs (AMD EPYC)."]}}